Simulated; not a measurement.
{"formula": "La3Pd2AgIn3", "space_group": "P-62m", "property": "orbital make-up of the electronic states", "method": {"name": "r²SCAN, with Löwdin's projections of the states", "program": "our DFT code", "known_error": "In our tests on 61 crystals, our DFT code and VASP agreed within 0.05 eV on a centre and 1 point on a share nine times in ten, but another choice of orbitals often changes a share by 10 to 60% of itself, and typically moves a centre by 0.1 eV, or by 0.3 for an early metal's d and 0.7 for a metal's p."}, "notes": ["Our DFT code projects the states on free atoms' orbitals, made orthogonal by Löwdin's method, and our own script averages over energy, so counts and shares are approximate.", "A shell's centre is the mean energy of the middle 80% of its filled states, over all its element's atoms, and its marks are the means around their 10% and 90% points. Its count includes its share of the bonds, so a formally empty shell has one too.", "Energies are from the Fermi level, and states are counted down to −12 eV, or −17 for La 5d, In 5s and In 5p. A shell may have gaps between its marks, so its centre is a mean and needn't be a level. Weight in a distant band can pull a mark far out, and the centre too.", "Densities of states are of both spins, and are converged to about 5%, except beside narrow peaks and in dips. Those at the Fermi level are averaged over about 0.1 eV, so beside a steep edge they take in its tail.", "The rest of the states lies in shells that aren't named, such as most elements' outer s, or in no orbital, as between the atoms. Most metals' empty p shells aren't projected on, so their neighbours' counts and shares take in part of that weight.", "The d shell of La is wide enough to take in part of the neighbours' states, so its weight in the filled states and at the Fermi level can be too high.", "The f shell of La is empty in the free atom, so its count is mixed in from other states, and its weight in the filled states and at the Fermi level depends much on the projection.", "These states are calculated without spin–orbit coupling, which would split In 5p."], "structure": {"cell": {"a": 7.889, "c": 4.131}, "sites": [["La", "3f", 0.4178, 0, 0], ["Pd", "2d", "1/3", "2/3", 0.5], ["Ag", "1a", 0, 0, 0], ["In", "3g", 0.7466, 0, 0.5]], "relaxed_in": "r²SCAN", "starting_structure": "a calculated one from the Open Quantum Materials Database"}, "values": {"filled_shells": {"La 5d": {"electrons_per_atom": 2.1, "centre_eV": -2.08, "lower_mark_eV": -5.2, "upper_mark_eV": -0.2}, "La 4f": {"electrons_per_atom": 0.2, "centre_eV": -1.55, "lower_mark_eV": -3.8, "upper_mark_eV": -0.1}, "Pd 4d": {"electrons_per_atom": 9.2, "centre_eV": -3.16, "lower_mark_eV": -3.7, "upper_mark_eV": -2.4}, "Ag 4d": {"electrons_per_atom": 9.7, "centre_eV": -5.31, "lower_mark_eV": -6.1, "upper_mark_eV": -4.5}, "In 5s": {"electrons_per_atom": 1.2, "centre_eV": -5.43, "lower_mark_eV": -7.3, "upper_mark_eV": -1.9}, "In 5p": {"electrons_per_atom": 2.1, "centre_eV": -1.93, "lower_mark_eV": -5.0, "upper_mark_eV": -0.2}}, "states_at_the_fermi_level_per_eV_per_atom": 0.58, "mean_states_per_eV_per_atom_in_ranges_from_the_fermi_level": {"−1.5 to 0 eV": 0.58, "−0.3 to 0 eV": 0.83, "0 to 0.3 eV": 0.41, "0 to 1.5 eV": 0.59}, "shares_at_the_fermi_level_percent": {"La 5d": 43, "In 5p": 36, "La 4f": 5, "Pd 4d": 5, "In 5s": 2, "Ag 4d": 1, "the rest": 8}, "states_at_the_fermi_level_per_eV_per_atom_of_its_element": {"La 5d": 0.75, "La 4f": 0.093, "Pd 4d": 0.13, "Ag 4d": 0.049, "In 5s": 0.03, "In 5p": 0.62}}, "ground_state": {"method": "r²SCAN", "program": "our DFT code", "energy_above_hull_meV_per_atom": 0, "magnetic_order": "none"}, "notes_on_the_results": {"notes": ["Within 1.5 eV of the Fermi level the density of states, per eV and atom and averaged over about 0.1 eV, is highest (1.01) at +1.20 eV. Within 1.5 eV of the Fermi level it is lowest (0.19) at the lower end of that range."]}, "run_times": {"this_property": ["Our DFT code, r²SCAN single point with density of states (9 atoms, 225 k-points, 1,600-point k-mesh for the density of states): 29 s on 16 vCPUs (AMD EPYC)."]}}